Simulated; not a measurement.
{"formula": "Fe2CoNi8", "space_group": "C2/m", "property": "orbital make-up of the electronic states", "method": {"name": "r²SCAN, with Löwdin's projections of the states", "program": "our DFT code", "known_error": "In our tests on 61 crystals, our DFT code and VASP agreed within 0.05 eV on a centre and 1 point on a share nine times in ten, but another choice of orbitals often changes a share by 10 to 60% of itself, and typically moves a centre by 0.1 eV, or by 0.3 for an early metal's d and 0.7 for a metal's p."}, "notes": ["Our DFT code projects the states on free atoms' orbitals, made orthogonal by Löwdin's method, and our own script averages over energy, so counts and shares are approximate.", "A shell's centre is the mean energy of the middle 80% of its filled states, over all its element's atoms, and its marks are the means around their 10% and 90% points. Its count includes its share of the bonds, so a formally empty shell has one too.", "Energies are from the Fermi level, and states are counted down to −12 eV. A shell may have gaps between its marks, so its centre is a mean and needn't be a level. Weight in a distant band can pull a mark far out, and the centre too.", "Densities of states are of both spins, and are converged to about 5%, except beside narrow peaks and in dips. Those at the Fermi level are averaged over about 0.1 eV, so beside a steep edge they take in its tail.", "The rest of the states lies in shells that aren't named, such as most elements' outer s, or in no orbital, as between the atoms. Most metals' empty p shells aren't projected on, so their neighbours' counts and shares take in part of that weight.", "The remaining notes are on the crystal's structure and ground state.", "r²SCAN puts the magnetic metals Cr, Fe and Co too low in energy beside many of their compounds, so one that has been made can seem unstable, most of all where that element is among its competing phases.", "r²SCAN can give a metal moments that are too large, or that the real one lacks, and can choose the wrong order."], "values": {"filled_shells": {"Fe 3d": {"electrons_per_atom": 6.6, "centre_eV": -3.44, "lower_mark_eV": -5.3, "upper_mark_eV": -1.2}, "Co 3d": {"electrons_per_atom": 7.8, "centre_eV": -2.68, "lower_mark_eV": -4.9, "upper_mark_eV": -0.8}, "Ni 3d": {"electrons_per_atom": 8.8, "centre_eV": -2.3, "lower_mark_eV": -4.3, "upper_mark_eV": -0.8}}, "states_at_the_fermi_level_per_eV_per_atom": 0.8, "mean_states_per_eV_per_atom_in_ranges_from_the_fermi_level": {"−1.5 to 0 eV": 1.62, "−0.3 to 0 eV": 0.85, "0 to 0.3 eV": 0.7, "0 to 1.5 eV": 0.83}, "shares_at_the_fermi_level_percent": {"Ni 3d": 70, "Fe 3d": 11, "Co 3d": 6, "the rest": 13}, "states_at_the_fermi_level_per_eV_per_atom_of_its_element": {"Fe 3d": 0.51, "Co 3d": 0.54, "Ni 3d": 0.77}}, "structure": {"cell": {"a": 12.636, "b": 3.495, "c": 5.56, "beta": 105.43}, "sites": [["Fe", "4i", 0.3644, 0, 0.819], ["Co", "2a", 0, 0, 0], ["Ni", "4i", 0.0898, 0, 0.4533], ["Ni", "4i", 0.1816, 0, 0.9059], ["Ni", "4i", 0.2723, 0, 0.3637], ["Ni", "4i", 0.4541, 0, 0.2727]], "relaxed_in": "r²SCAN", "starting_structure": "a calculated one from the Alexandria database"}, "ground_state": {"method": "r²SCAN", "program": "our DFT code", "energy_above_hull_meV_per_atom": 33, "magnetic_order": "ferromagnetic"}, "notes_on_the_results": {"notes": ["Within 1.5 eV of the Fermi level the density of states, per eV and atom and averaged over about 0.1 eV, is highest (3.05) at −1.20 eV. Within 1.5 eV of the Fermi level it is lowest (0.63) at +0.25 eV."]}, "run_times": {"this_property": ["Our DFT code, r²SCAN single point with density of states (11 atoms, 847 k-points, 4,800-point k-mesh for the density of states, spin-polarised): 4.2 min on 16 vCPUs (AMD EPYC)."]}}